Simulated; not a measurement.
{"formula": "HoBi", "space_group": "Fm-3m", "property": "plasma frequency and Fermi velocity", "method": {"name": "r²SCAN+rVV10", "program": "Our DFT code and BoltzTraP2 26.3.1", "known_error": "In our tests on 28 metals, its plasma frequencies missed the measured ones by 13% in the median and were mostly too high, most of all in the magnets Fe and FeSn, at 1.7 and 2.6 times the measured."}, "notes": ["BoltzTraP2 interpolated the bands from 120 irreducible k-points. The sums over the Fermi surface are at 300 K, without spin–orbit coupling. The plasma frequency is Drude's, unscreened. All electrons are taken to have one mean free path λ, which isn't calculated. Correlations that make electrons heavier are left out.", "The remaining notes are on the crystal's structure and ground state.", "Ho is calculated as trivalent, with its 4f electrons held in the core, so their moment and levels are left out. Its PAW file is pslibrary's, regenerated with an added f projector that was set by agreement with VASP.", "The ground state's values with spin–orbit coupling are our DFT code's without it, plus the changes that VASP finds in r²SCAN, since our DFT code can't add it with our PAW files that hold 4f electrons in the core."], "values": {"plasma_frequency_eV": 2.4, "rms_fermi_velocity_1e5_m_per_s": 7.63, "resistivity_times_mean_free_path_1e-16_ohm_m2": 66.3}, "structure": {"cell": {"a": 6.24}, "sites": [["Ho", "4a", 0, 0, 0], ["Bi", "4b", 0.5, 0.5, 0.5]], "relaxed_in": "r²SCAN+rVV10", "starting_structure": "a measured one from the Crystallography Open Database"}, "ground_state": {"method": "r²SCAN+rVV10", "program": "our DFT code", "energy_above_hull_meV_per_atom": 0, "magnetic_order_without_4f_moments": "none"}, "notes_on_the_results": {"notes": ["On their own k-mesh, these sums have 0.12 states per eV and atom at the Fermi level."]}, "run_times": {"this_property": ["Our DFT code, r²SCAN+rVV10 single point with band energies, 3 runs (2 atoms, 9×9×9 k-mesh): from 5 s (bands at 56 k-points) to 6 s (bands at 320 k-points) on 4 vCPUs (AMD EPYC), summing to 17 s.", "BoltzTraP2, band interpolation and Boltzmann transport, 2 runs (2 atoms, 4 bands): 7 s (56 irreducible k-points) and 9 s (120 irreducible k-points) on 4 vCPUs (AMD EPYC).", "Together these used 2.2 vCPU-minutes."]}}